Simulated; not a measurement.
{"formula": "WO3", "space_group": "P2_12_12_1", "property": "effective masses", "method": {"name": "r²SCAN without spin–orbit coupling or phonons, as the bare bands' conductivity masses, averaged over each edge's carriers at 300 K", "program": "The DFT code and BoltzTraP2 26.3.1", "known_error": "In our tests against HSE06 with spin–orbit coupling, r²SCAN's mean masses were 8% off for the electrons of 12 semiconductors and 13% off for the holes of nine, which were mostly too light."}, "notes": ["A carrier's mass is the harmonic mean over directions.", "The distance to the next band is the least at one k-point, among the states within 0.1 eV of the edge.", "Spin–orbit coupling on its heavy atoms can change the masses markedly.", "Coordinates of k are in the reciprocal axes of the conventional cell.", "The remaining notes are on the crystal's structure and ground state.", "The gap in r²SCAN is typically 20 to 30% too narrow, by our tests."], "structure": {"cell": {"a": 5.196, "b": 5.287, "c": 7.736}, "sites": [["W", "4a", 0.2348, 0.0028, 0.0361], ["O", "4a", 0.0364, 0.2873, 0.0329], ["O", "4a", 0.0306, 0.2789, 0.467], ["O", "4a", 0.1845, 0.0078, 0.7559]], "relaxed_in": "r²SCAN", "starting_structure": "a calculated one from the Alexandria database"}, "values": {"electron_mass_mₑ": 0.71, "electron_masses_by_direction_mₑ": {"along a": 0.41, "along b": 0.57, "along c": 15}, "electron_density_of_states_mass_mₑ": 1.6, "effective_density_of_conduction_states_at_300_K_per_cm3": 5.1e+19, "conduction_bottom_at": "near k = (0, 0, 0.17)", "distance_to_the_next_conduction_band_eV": 0.0, "hole_mass_mₑ": 3.0, "hole_masses_by_direction_mₑ": {"along b": 1.9, "along a": 2.2, "along c": 36}, "hole_density_of_states_mass_mₑ": 5.8, "effective_density_of_valence_states_at_300_K_per_cm3": 3.5e+20, "valence_top_at": "near k = (0, 0, 0.17)", "distance_to_the_next_valence_band_eV": 0.0}, "measured": ["Measured on WO3 (P21/c): electron mass 0.9 m_e (298 K, approximate value)."], "ground_state": {"method": "r²SCAN", "program": "dft", "energy_above_hull_meV_per_atom": 0, "magnetic_order": "none"}, "run_times": {"this_property": ["r²SCAN single point with band energies, 2 runs (16 atoms, 54 k-points): 11 s (bands at 2 k-points) and 22 s (bands at 54 k-points) on 4 vCPUs (AMD EPYC).", "r²SCAN single point with band energies, 5 runs (16 atoms, 54 k-points): from 10 s (bands at 180 k-points) to 19 s (bands at 320 k-points) on 16 vCPUs (AMD EPYC), summing to 78 s.", "BoltzTraP2, band interpolation and Boltzmann transport (16 atoms, 7 bands, 737 irreducible k-points): 21 s on 4 vCPUs (Intel Xeon).", "Together these used 24 vCPU-minutes."]}}